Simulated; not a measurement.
{"formula": "Sr3B2N4", "space_group": "Pm-3m", "property": "dielectric response", "method": {"name": "r²SCAN perturbation theory, at 0 K", "program": "dft", "known_error": "In our tests against measurements, in r²SCAN, electronic permittivities of main-group and closed-shell compounds were typically 4% too high (65 crystals), and static ones under 20 were 4% off (85, mostly measured at room temperature)."}, "notes": ["The indices and the reflectance, at normal incidence, hold well below the gap and above the vibrations, and the polarisability is by Clausius and Mossotti's relation.", "Tensors have x along a and y in the plane of a and b, and a Born tensor is that of the atom at its site's listed position, with a row for each direction of the field. An element's sites are numbered in the structure's order.", "The listed frequencies are harmonic, at Γ and transverse, with each degenerate set given once. Stability away from Γ wasn't calculated.", "The remaining notes are on the crystal's structure and ground state.", "The gap in r²SCAN is typically 20 to 30% too narrow, by our tests."], "caution": "Some of these results are doubtful; see the notes after them.", "structure": {"cell": {"a": 7.635}, "sites": [["Sr", "1a", 0, 0, 0], ["Sr", "8g", 0.263, 0.263, 0.263], ["B", "3c", 0, 0.5, 0.5], ["B", "3d", 0.5, 0, 0], ["N", "6e", 0.325, 0, 0], ["N", "6f", 0.1753, 0.5, 0.5]], "relaxed_in": "r²SCAN", "starting_structure": "a calculated one from the Materials Project"}, "values": {"static_permittivity": 14.4, "electronic_permittivity": 3.88, "ionic_permittivity": 10.6, "refractive_index": 1.97, "principal_refractive_indices": [1.969, 1.969, 1.969], "birefringence": 0.0, "reflectance_below_the_gap": 0.107, "electronic_polarisability_Å3_per_formula_unit": 17.3, "static_permittivity_tensor": [[14.4, 0, 0], [0, 14.4, 0], [0, 0, 14.4]], "electronic_permittivity_tensor": [[3.88, 0, 0], [0, 3.88, 0], [0, 0, 3.88]], "born_charges_e": [{"site": "Sr1", "mean": 2.95}, {"site": "Sr2", "mean": 2.44, "tensor": [[2.44, -0.08, -0.08], [-0.08, 2.44, -0.08], [-0.08, -0.08, 2.44]]}, {"site": "B1", "mean": 0.72, "tensor": [[2.96, 0, 0], [0, -0.4, 0], [0, 0, -0.4]]}, {"site": "B2", "mean": 0.83, "tensor": [[3.33, 0, 0], [0, -0.42, 0], [0, 0, -0.42]]}, {"site": "N1", "mean": -2.35, "tensor": [[-3.63, 0, 0], [0, -1.71, 0], [0, 0, -1.71]]}, {"site": "N2", "mean": -2.16, "tensor": [[-2.74, 0, 0], [0, -1.87, 0], [0, 0, -1.87]]}], "infrared_active_frequencies_cm-1": [113, 142, 185, 209, 300, 319, 588, 615, 1724, 1748], "permittivity_that_each_adds": [0.23, 5.45, 3.22, 0.79, 0.12, 0.53, 0.04, 0.03, 0.14, 0.01], "other_optical_frequencies_cm-1": [16, 76, 80, 84, 84, 130, 130, 165, 186, 196, 199, 232, 243, 317, 587, 611, 1056, 1061, 1105, 1114], "highest_polar_longitudinal_frequency_cm-1": 1764}, "ground_state": {"method": "r²SCAN", "program": "dft", "energy_above_hull_meV_per_atom": 7, "magnetic_order": "none"}, "notes_on_the_results": {"notes": ["Of the 10.6 that the ions add to the mean permittivity, 5.45 comes from the vibration at 142 cm⁻¹ (kinetic energy 59% Sr, 31% N and 10% B) and 3.22 from that at 185 cm⁻¹ (47% Sr, 39% N and 14% B). The lowest vibration that adds 0.1 or more is at 113 cm⁻¹ (86% Sr), and adds 0.23. The polar vibrations' mean frequency, weighted by what each adds and taken over inverse squares, is 162 cm⁻¹.", "The lowest optical vibration's kinetic energy is 56% Sr and 44% N, and the highest one's 72% B and 28% N.", "The lowest frequency is too near zero to tell whether the crystal would distort, since for such a vibration a real one under 20 cm⁻¹ can't be told from an imaginary one.", "The structure's symmetry forbids piezoelectricity.", "The remaining notes are on the crystal's structure and ground state.", "The crystal lies 7 meV per atom above another structure of this formula, one from OQMD in space group P2_12_12_1."]}, "run_times": {"this_property": ["r²SCAN DFPT Γ-point phonons, permittivity and Born charges with their ground state (27 atoms, 32 k-points, further k-points of its own for the field's response): 62 s on 16 vCPUs (AMD EPYC)."]}}